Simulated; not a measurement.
{"formula": "CrPuO6", "space_group": "C2", "property": "relaxed structure and formation energy", "method": {"name": "r²SCAN+rVV10", "program": "dft", "known_error": "On compounds of Pa to Cm in our tests, with or without rVV10, it missed over 50 measured formation enthalpies by 0.07 to 0.08 eV per atom and 147 volumes by 2.2% on average."}, "notes": ["A learned potential took the relaxation's first steps, and DFT finished it. No distortion of lower symmetry was looked for, except any that an order of spins or orbitals brings, so the crystal may be unstable against one.", "The values with spin–orbit coupling rest on a further run, with no atom moved and the spins started along c. All the others leave it out. With Pa to Cm we haven't tested the coupling's effect on the formation energy against measurement, and it can differ much between functionals and between programs.", "The hull is built from a list of measured and predicted phases of these elements, in the same method. Most of those were relaxed by a learned potential and then loosely by DFT, which in a few left the potential's cell as it was.", "In our tests the cohesive energies of 22 transition metals missed by 0.4 eV per atom on average, and a compound carries its elements' errors in proportion.", "In our tests the cohesive energies of Th to Cm missed by up to 1 eV per atom.", "The density takes Pu's mass number as 244.", "A label such as O1 counts that element's sites, in the structure's order.", "A partly filled 5f shell has several states in r²SCAN, and a calculation can end in one that is up to 0.1 eV per atom above the lowest, with another gap and another ranking of the magnetic orders.", "The moments on plutonium are the spins alone, without the orbital moment, which opposes the spin and is usually as large or larger. The real moments on plutonium, and their order, may be quite different, or they may vanish.", "Plutonium has no stable isotope, so this crystal is radioactive.", "r²SCAN+rVV10 can choose the wrong magnetic order, or give one to a crystal that really has none."], "caution": "Some of these results are doubtful; see the notes after them.", "structure": {"cell": {"a": 4.42, "b": 11.696, "c": 4.233, "beta": 95.34}, "sites": [["Cr", "2a", 0, 0, 0], ["Pu", "2a", 0, 0.7381, 0], ["O", "4c", 0.1981, 0.9094, 0.2296], ["O", "4c", 0.2265, 0.0805, 0.805], ["O", "4c", 0.2595, 0.7402, 0.714]], "relaxed_in": "r²SCAN+rVV10", "before_relaxation": {"source": "a calculated one from the Alexandria database", "space_group": "C2", "cell": {"a": 4.873, "b": 11.464, "c": 5.006, "beta": 90.74}, "sites": [["Cr", "2a", 0, 0, 0], ["Pu", "2a", 0, 0.7299, 0], ["O", "4c", 0.1669, 0.9056, 0.1944], ["O", "4c", 0.2277, 0.0826, 0.835], ["O", "4c", 0.2314, 0.7312, 0.73]]}}, "values": {"formation_energy_eV_per_atom": -2.194, "energy_above_hull_meV_per_atom": 42, "cohesive_energy_eV_per_atom": 5.26, "band_gap_eV": 1.41, "gap_is_direct": false, "least_direct_gap_eV": 1.47, "density_g_per_cm3": 5.98, "volume_Å3_per_atom": 13.62, "magnetic_order": "ferromagnetic", "kind_of_order_is_decided_in_this_method": false, "net_moment_μB_per_formula_unit": 2.0, "formation_energy_with_spin_orbit_eV_per_atom": -2.229, "band_gap_with_spin_orbit_eV": 1.36, "dimensions_of_bonding": 2, "is_polar": true, "nearest_neighbours_Å": {"Cr–O": 1.64, "Pu–O": 1.74}, "neighbours": {"Cr": "4 O (2 at 1.64 and 2 at 1.65 Å) [CrO₄ tetrahedron, angles 99 to 113°]", "Pu": "6 O (2 at 1.74, 2 at 2.31 and 2 at 2.36 Å, the nearest two 178° apart) [2 more O at 3.13 Å]", "O1": "1 Cr at 1.64 Å and 1 Pu at 2.36 Å", "O2": "1 Cr at 1.65 Å and 1 Pu at 2.31 Å", "O3": "1 Pu at 1.74 Å"}, "shortest_distances_of_other_pairs_Å": {"Cr–Pu": 3.06}, "lowest_mixture_of_other_formulas": [{"formula": "CrO2", "space_group": "P4_2/mnm", "share_of_atoms": 0.375, "formation_energy_eV_per_atom": -2.245, "structure_is_from": "the Materials Project"}, {"formula": "PuO2", "space_group": "Fm-3m", "share_of_atoms": 0.375, "formation_energy_eV_per_atom": -3.627, "structure_is_from": "the Materials Project"}, {"formula": "O2", "space_group": "C2/m", "share_of_atoms": 0.25, "formation_energy_eV_per_atom": -0.068, "structure_is_from": "the Materials Project"}], "energy_above_that_mixture_meV_per_atom": 25}, "notes_on_the_results": {"notes": ["The lowest orders that were compared lie within 1 meV per magnetic atom of each other, so in this method the crystal would order only below about 10 K, if at all, unless other pairs of spins couple more strongly.", "Through its 4 O, Cr shares an edge with 1 Pu, and corners with 2 Pu. Through its 6 O, Pu shares an edge with 1 Cr, and corners with 2 Cr.", "The strongest bonds, judged by their lengths, form layers, and the shortest contact between those is O–O at 2.79 Å.", "The formation energy is relative to antiferromagnetic bcc Cr, distorted δ-Pu (not its usual form, antiferromagnetic in r²SCAN+rVV10, unlike the real metal) and O₂ molecules.", "The crystal lies 42 meV per atom above another structure of this formula, one from our own calculations in space group P-1. That structure has a formation energy of −2.236 eV per atom and 15.7 Å³ per atom, and is listed with 16 atoms in its primitive cell. On its own mesh of k-points, that structure's gap is 1.5 eV in r²SCAN+rVV10 (a full calculation may find another magnetic order, and a gap that differs by about 1 eV).", "The magnetic order is undecided, since the lowest states are too close to rank with confidence.", "The band gap is indirect, from a point near k = (0.35, 0, 0.4) to a point near k = (0, 0.38, 0). Both edges of the gap belong to the majority spin. The least direct gap within one spin lies at the zone-boundary point k = (0, 0, 0.5). r²SCAN puts the filled 5f levels of plutonium too high and the empty ones too low, so the real gap may be much wider than r²SCAN's, as it was by 1.5 to 2 eV in our tests of three dioxides. Here k is in the reciprocal axes of the conventional cell."]}, "run_times": {"relaxation_and_ground_state": ["The learned potential PET-OMat, first guess at the structure, which DFT may not use (8 atoms): 12 s on 4 vCPUs (AMD EPYC).", "r²SCAN+rVV10 single point, 11 runs: from 16 s (8 atoms, 90 k-points, light settings) to 84 s (8 atoms, 72 k-points, spin-polarised) on 4 vCPUs (Intel Xeon), summing to 9.5 min.", "r²SCAN+rVV10 single point, 27 runs (spin-polarised): from 13 s (16 atoms, 54 k-points, light settings) to 2.4 min (32 atoms, 48 k-points, light settings) on 16 vCPUs, summing to 20 min.", "r²SCAN+rVV10 relaxation, 8 runs (spin-polarised): from 31 s (16 atoms, 45 k-points, 2 steps) to 8.2 min (32 atoms, 120 k-points, 2 steps) on 16 vCPUs, summing to 26 min.", "r²SCAN+rVV10 single point with band energies, 3 runs (8 atoms, 480 k-points, spin-polarised): from 31 s (bands at 25 k-points) to 60 s (bands at 155 k-points) on 16 vCPUs, summing to 2.5 min.", "r²SCAN+rVV10 single point with band energies (8 atoms, 60 k-points, bands at 18 k-points, spin-polarised): 87 s on 4 vCPUs (Intel Xeon).", "r²SCAN+rVV10+SOC single point with band energies (8 atoms, 60 k-points, bands at 18 k-points): 67 s on 16 vCPUs (Intel Xeon).", "Together these used 14 vCPU-hours."]}}